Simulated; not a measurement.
{"material": "amorphous Al₀.₉Er₀.₁O₁.₅ on GaN", "family": "amorphous insulators on GaN and silicon carbide", "design": {"channel": "GaN", "host": "Al", "guest": "Er", "share": 0.1, "nitrogen": 0}, "what": "one periodic stack of amorphous Al₀.₉Er₀.₁O₁.₅ and GaN(0001), with two interfaces", "formula": "Al45Er5Ga120H18N120O84", "method": "Quenched from the melt with the learned potential PET-MAD, and partly relaxed in r²SCAN (our DFT code) with the channel's inner planes held. The barriers use this stack's line-up, HSE06 edges for the channel, and dielectric-dependent PBE0 edges for the vibrating glass. The channel is two mirrored halves, whose backs are capped with hydrogen and face each other across a gap.", "check_against_measurements": {"summary": "Barriers for holes were compared with 18 photoemission values from three groups, mostly of simple oxides on GaN. A change of insulator within one group's values was 0.63 eV off, against 1.03 eV for predicting no change, but among the metal oxides alone it was hardly better than predicting no change. Barriers for electrons failed the same check (1.6 eV off, no better than no change), and oxynitrides, the interface's own dipole and the other properties are unchecked.", "properties": {"barrier for holes": {"bar": "missed, with an error in a change of 0.63 eV, where 0.5 was allowed and predicting no change gives 1.03", "least_change_taken_as_resolved": "0.65 eV"}}, "failed": {"barrier for electrons": "an error in a change of 1.63 eV, against a bar of 0.50 and 1.60 for predicting no change"}}, "known_limit": "Against 12 measured cases on GaN and SiC, ten of this method's conduction edges were within about 0.8 eV, as often high as low. MgO's was about 3 eV too low, and that of an oxide of Al and Ti 1.5 eV too high. So a change in the barrier for electrons between insulators was no better than predicting none. Where our DFT code holds a lanthanide's 4f shell in the core, it uses pslibrary's PAW files with an added f projector. That projector was set by agreement with VASP, so a repeat in VASP isn't wholly independent.", "caveats": ["The learned potential treated Er as Y. DFT has Er with its 4f shell in the core, so the edges leave out any 4f levels.", "By our own rule, a cell is partly crystallised if its cations' strongest Bragg peak is over half a perfect crystal's. Glassy ones have 0.15 to 0.4 of it, and some lie between.", "The hybrid's gaps of these glasses can miss those of real films by about 2 eV either way. Silica's is 9.9 eV against a measured 8.9 (Afanas'ev and Stesmans, 2000), and MgO's barriers on GaN are 2.3 eV for holes and 0.1 for electrons, against a measured 1.2 and 2.8 (Supardan and colleagues, 2019)."], "against_photoemission": "This very pair wasn't compared. In the check's Al₂O₃ on GaN, the insulator's conduction edge over the channel's valence edge is 0.13 eV above the median of 3 series of measurements (whose values span 0.8 eV), and the barrier for holes is within 0.1 eV of the median of 2 series of measurements (whose values span 0.8 eV). This design may miss by another amount.", "quench_ps": 13.8, "partly_crystallised": false, "strongest_bragg_peak_of_the_cations": 0.176, "barriers_ev": {"electrons": 2.323, "holes": 1.677}, "r2scan_gap_at_one_k_point_ev": 2.3, "largest_force_left_ev_angstrom": 0.158, "structure_from_learned_potential": {"lattice_angstrom": [[9.567, 5.524, 0.0], [-9.567, 5.524, 0.0], [0.0, 0.0, 45.307]], "sites_fractional": [["Ga", 0.9925, 0.4978, 0.6196], ["Ga", 0.1651, 0.8363, 0.6184], ["Ga", 0.992, 0.9944, 0.6201], ["Ga", 0.1609, 0.3278, 0.6199], ["Ga", 0.3267, 0.6634, 0.6146], ["Ga", 0.3276, 0.164, 0.6162], ["Ga", 0.4903, 0.4911, 0.6178], ["Ga", 0.6567, 0.8272, 0.6185], ["Ga", 0.4974, 0.0018, 0.6179], ["Ga", 0.6622, 0.3307, 0.6196], ["Ga", 0.8308, 0.6656, 0.6238], ["Ga", 0.8248, 0.1602, 0.6192], ["N", 0.159, 0.6654, 0.6045], ["N", 0.3307, 0.9985, 0.604], ["N", 0.1578, 0.1603, 0.6046], ["N", 0.3244, 0.4936, 0.6036], ["N", 0.4943, 0.8331, 0.6038], ["N", 0.4972, 0.3308, 0.6039], ["N", 0.6621, 0.6618, 0.6069], ["N", 0.8255, 0.9936, 0.6051], ["N", 0.6655, 0.1671, 0.6041], ["N", 0.8276, 0.5003, 0.6064], ["N", 0.9949, 0.8303, 0.6063], ["N", 0.9936, 0.3297, 0.6066], ["Ga", 0.1649, 0.6664, 0.5615], ["Ga", 0.3332, 0.9995, 0.5613], ["Ga", 0.165, 0.1657, 0.5618], ["Ga", 0.3321, 0.4982, 0.5611], ["Ga", 0.5001, 0.8341, 0.5611], ["Ga", 0.5005, 0.3333, 0.5614], ["Ga", 0.6671, 0.6661, 0.5628], ["Ga", 0.8327, 0.9994, 0.562], ["Ga", 0.6672, 0.1674, 0.5616], ["Ga", 0.8324, 0.5006, 0.5628], ["Ga", 0.9987, 0.8327, 0.5627], ["Ga", 0.9994, 0.333, 0.5626], ["N", 0.0, 0.5, 0.5478], ["N", 0.1667, 0.8333, 0.5478], ["N", 0.0, 0.0, 0.5478], ["N", 0.1667, 0.3333, 0.5478], ["N", 0.3333, 0.6667, 0.5478], ["N", 0.3333, 0.1667, 0.5478], ["N", 0.5, 0.5, 0.5478], ["N", 0.6667, 0.8333, 0.5478], ["N", 0.5, 0.0, 0.5478], ["N", 0.6667, 0.3333, 0.5478], ["N", 0.8333, 0.6667, 0.5478], ["N", 0.8333, 0.1667, 0.5478], ["Ga", 0.0, 0.5, 0.5046], ["Ga", 0.1667, 0.8333, 0.5046], ["Ga", 0.0, 0.0, 0.5046], ["Ga", 0.1667, 0.3333, 0.5046], ["Ga", 0.3333, 0.6667, 0.5046], ["Ga", 0.3333, 0.1667, 0.5046], ["Ga", 0.5, 0.5, 0.5046], ["Ga", 0.6667, 0.8333, 0.5046], ["Ga", 0.5, 0.0, 0.5046], ["Ga", 0.6667, 0.3333, 0.5046], ["Ga", 0.8333, 0.6667, 0.5046], ["Ga", 0.8333, 0.1667, 0.5046], ["N", 0.1667, 0.6667, 0.4905], ["N", 0.3333, 1.0, 0.4905], ["N", 0.1667, 0.1667, 0.4905], ["N", 0.3333, 0.5, 0.4905], ["N", 0.5, 0.8333, 0.4905], ["N", 0.5, 0.3333, 0.4905], ["N", 0.6667, 0.6667, 0.4905], ["N", 0.8333, 1.0, 0.4905], ["N", 0.6667, 0.1667, 0.4905], ["N", 0.8333, 0.5, 0.4905], ["N", 0.0, 0.8333, 0.4905], ["N", 1.0, 0.3333, 0.4905], ["Ga", 0.1667, 0.6667, 0.4473], ["Ga", 0.3333, 1.0, 0.4473], ["Ga", 0.1667, 0.1667, 0.4473], ["Ga", 0.3333, 0.5, 0.4473], ["Ga", 0.5, 0.8333, 0.4473], ["Ga", 0.5, 0.3333, 0.4473], ["Ga", 0.6667, 0.6667, 0.4473], ["Ga", 0.8333, 1.0, 0.4473], ["Ga", 0.6667, 0.1667, 0.4473], ["Ga", 0.8333, 0.5, 0.4473], ["Ga", 0.0, 0.8333, 0.4473], ["Ga", 1.0, 0.3333, 0.4473], ["N", 0.0, 0.5, 0.4332], ["N", 0.1667, 0.8333, 0.4332], ["N", 0.0, 0.0, 0.4332], ["N", 0.1667, 0.3333, 0.4332], ["N", 0.3333, 0.6667, 0.4332], ["N", 0.3333, 0.1667, 0.4332], ["N", 0.5, 0.5, 0.4332], ["N", 0.6667, 0.8333, 0.4332], ["N", 0.5, 0.0, 0.4332], ["N", 0.6667, 0.3333, 0.4332], ["N", 0.8333, 0.6667, 0.4332], ["N", 0.8333, 0.1667, 0.4332], ["Ga", 0.0, 0.5, 0.39], ["Ga", 0.1667, 0.8333, 0.39], ["Ga", 0.0, 0.0, 0.39], ["Ga", 0.1667, 0.3333, 0.39], ["Ga", 0.3333, 0.6667, 0.39], ["Ga", 0.3333, 0.1667, 0.39], ["Ga", 0.5, 0.5, 0.39], ["Ga", 0.6667, 0.8333, 0.39], ["Ga", 0.5, 0.0, 0.39], ["Ga", 0.6667, 0.3333, 0.39], ["Ga", 0.8333, 0.6667, 0.39], ["Ga", 0.8333, 0.1667, 0.39], ["N", 0.1667, 0.6667, 0.3758], ["N", 0.3333, 1.0, 0.3758], ["N", 0.1667, 0.1667, 0.3758], ["N", 0.3333, 0.5, 0.3758], ["N", 0.5, 0.8333, 0.3758], ["N", 0.5, 0.3333, 0.3758], ["N", 0.6667, 0.6667, 0.3758], ["N", 0.8333, 1.0, 0.3758], ["N", 0.6667, 0.1667, 0.3758], ["N", 0.8333, 0.5, 0.3758], ["N", 0.0, 0.8333, 0.3758], ["N", 1.0, 0.3333, 0.3758], ["H", 0.3333, 1.0, 0.3533], ["H", 0.1667, 0.1667, 0.3533], ["H", 0.3333, 0.5, 0.3533], ["H", 0.5, 0.8333, 0.3533], ["H", 0.6667, 0.6667, 0.3533], ["H", 0.6667, 0.1667, 0.3533], ["H", 0.8333, 0.5, 0.3533], ["H", 0.0, 0.8333, 0.3533], ["H", 1.0, 0.3333, 0.3533], ["Ga", 0.0, 0.5034, 0.9983], ["Ga", 0.1768, 0.8379, 0.0013], ["Ga", 0.0031, 0.0006, 0.9972], ["Ga", 0.1731, 0.3441, 0.0005], ["Ga", 0.3381, 0.6704, 0.0037], ["Ga", 0.3424, 0.1701, 0.9972], ["Ga", 0.4981, 0.4979, 0.9983], ["Ga", 0.6724, 0.833, 0.0001], ["Ga", 0.5075, 0.0012, 0.0022], ["Ga", 0.6691, 0.3367, 0.0008], ["Ga", 0.8419, 0.6717, 0.9991], ["Ga", 0.8422, 0.1711, 0.0026], ["N", 0.167, 0.6659, 0.0144], ["N", 0.3433, 0.0074, 0.0143], ["N", 0.1715, 0.1704, 0.0106], ["N", 0.3388, 0.503, 0.0157], ["N", 0.5082, 0.8364, 0.016], ["N", 0.5016, 0.3357, 0.0141], ["N", 0.6695, 0.6637, 0.0125], ["N", 0.8393, 0.0015, 0.0137], ["N", 0.6738, 0.1712, 0.0146], ["N", 0.836, 0.5037, 0.0139], ["N", 0.0055, 0.8381, 0.0142], ["N", 0.0048, 0.3393, 0.0148], ["Ga", 0.1657, 0.6659, 0.0574], ["Ga", 0.3347, 0.0017, 0.0573], ["Ga", 0.1674, 0.1666, 0.0558], ["Ga", 0.3344, 0.4999, 0.058], ["Ga", 0.5015, 0.8339, 0.0582], ["Ga", 0.4997, 0.3337, 0.0569], ["Ga", 0.6667, 0.6653, 0.0564], ["Ga", 0.8344, 0.9996, 0.0571], ["Ga", 0.6675, 0.1676, 0.0577], ["Ga", 0.8341, 0.5008, 0.057], ["Ga", 0.0002, 0.834, 0.057], ["Ga", 0.0011, 0.335, 0.0576], ["N", 0.0, 0.5, 0.0714], ["N", 0.1667, 0.8333, 0.0714], ["N", 0.0, 0.0, 0.0714], ["N", 0.1667, 0.3333, 0.0714], ["N", 0.3333, 0.6667, 0.0714], ["N", 0.3333, 0.1667, 0.0714], ["N", 0.5, 0.5, 0.0714], ["N", 0.6667, 0.8333, 0.0714], ["N", 0.5, 0.0, 0.0714], ["N", 0.6667, 0.3333, 0.0714], ["N", 0.8333, 0.6667, 0.0714], ["N", 0.8333, 0.1667, 0.0714], ["Ga", 0.0, 0.5, 0.1146], ["Ga", 0.1667, 0.8333, 0.1146], ["Ga", 0.0, 0.0, 0.1146], ["Ga", 0.1667, 0.3333, 0.1146], ["Ga", 0.3333, 0.6667, 0.1146], ["Ga", 0.3333, 0.1667, 0.1146], ["Ga", 0.5, 0.5, 0.1146], ["Ga", 0.6667, 0.8333, 0.1146], ["Ga", 0.5, 0.0, 0.1146], ["Ga", 0.6667, 0.3333, 0.1146], ["Ga", 0.8333, 0.6667, 0.1146], ["Ga", 0.8333, 0.1667, 0.1146], ["N", 0.1667, 0.6667, 0.1288], ["N", 0.3333, 1.0, 0.1288], ["N", 0.1667, 0.1667, 0.1288], ["N", 0.3333, 0.5, 0.1288], ["N", 0.5, 0.8333, 0.1288], ["N", 0.5, 0.3333, 0.1288], ["N", 0.6667, 0.6667, 0.1288], ["N", 0.8333, 1.0, 0.1288], ["N", 0.6667, 0.1667, 0.1288], ["N", 0.8333, 0.5, 0.1288], ["N", 0.0, 0.8333, 0.1288], ["N", 1.0, 0.3333, 0.1288], ["Ga", 0.1667, 0.6667, 0.172], ["Ga", 0.3333, 1.0, 0.172], ["Ga", 0.1667, 0.1667, 0.172], ["Ga", 0.3333, 0.5, 0.172], ["Ga", 0.5, 0.8333, 0.172], ["Ga", 0.5, 0.3333, 0.172], ["Ga", 0.6667, 0.6667, 0.172], ["Ga", 0.8333, 1.0, 0.172], ["Ga", 0.6667, 0.1667, 0.172], ["Ga", 0.8333, 0.5, 0.172], ["Ga", 0.0, 0.8333, 0.172], ["Ga", 1.0, 0.3333, 0.172], ["N", 0.0, 0.5, 0.1861], ["N", 0.1667, 0.8333, 0.1861], ["N", 0.0, 0.0, 0.1861], ["N", 0.1667, 0.3333, 0.1861], ["N", 0.3333, 0.6667, 0.1861], ["N", 0.3333, 0.1667, 0.1861], ["N", 0.5, 0.5, 0.1861], ["N", 0.6667, 0.8333, 0.1861], ["N", 0.5, 0.0, 0.1861], ["N", 0.6667, 0.3333, 0.1861], ["N", 0.8333, 0.6667, 0.1861], ["N", 0.8333, 0.1667, 0.1861], ["Ga", 0.0, 0.5, 0.2293], ["Ga", 0.1667, 0.8333, 0.2293], ["Ga", 0.0, 0.0, 0.2293], ["Ga", 0.1667, 0.3333, 0.2293], ["Ga", 0.3333, 0.6667, 0.2293], ["Ga", 0.3333, 0.1667, 0.2293], ["Ga", 0.5, 0.5, 0.2293], ["Ga", 0.6667, 0.8333, 0.2293], ["Ga", 0.5, 0.0, 0.2293], ["Ga", 0.6667, 0.3333, 0.2293], ["Ga", 0.8333, 0.6667, 0.2293], ["Ga", 0.8333, 0.1667, 0.2293], ["N", 0.1667, 0.6667, 0.2434], ["N", 0.3333, 1.0, 0.2434], ["N", 0.1667, 0.1667, 0.2434], ["N", 0.3333, 0.5, 0.2434], ["N", 0.5, 0.8333, 0.2434], ["N", 0.5, 0.3333, 0.2434], ["N", 0.6667, 0.6667, 0.2434], ["N", 0.8333, 1.0, 0.2434], ["N", 0.6667, 0.1667, 0.2434], ["N", 0.8333, 0.5, 0.2434], ["N", 0.0, 0.8333, 0.2434], ["N", 1.0, 0.3333, 0.2434], ["H", 0.3333, 1.0, 0.2659], ["H", 0.1667, 0.1667, 0.2659], ["H", 0.3333, 0.5, 0.2659], ["H", 0.5, 0.8333, 0.2659], ["H", 0.6667, 0.6667, 0.2659], ["H", 0.6667, 0.1667, 0.2659], ["H", 0.8333, 0.5, 0.2659], ["H", 0.0, 0.8333, 0.2659], ["H", 1.0, 0.3333, 0.2659], ["O", 0.3888, 0.3891, 0.7537], ["O", 0.7145, 0.217, 0.7195], ["O", 0.5564, 0.3976, 0.798], ["O", 0.371, 0.6875, 0.9642], ["Al", 0.7188, 0.5009, 0.8172], ["Al", 0.9003, 0.379, 0.8003], ["Al", 0.5226, 0.8265, 0.9449], ["O", 0.2406, 0.5361, 0.7545], ["Al", 0.008, 0.3514, 0.9447], ["Al", 0.2144, 0.8979, 0.6972], ["Al", 0.6667, 0.8578, 0.7332], ["O", 0.2671, 0.188, 0.8032], ["Al", 0.8994, 0.8305, 0.6876], ["Al", 0.0805, 0.0801, 0.7306], ["Al", 0.5364, 0.0673, 0.7307], ["O", 0.3791, 0.3083, 0.8542], ["O", 0.3051, 0.5956, 0.8566], ["Al", 0.13, 0.2498, 0.8947], ["O", 0.8581, 0.5271, 0.7926], ["O", 0.2229, 0.2174, 0.7098], ["Al", 0.6607, 0.9681, 0.8441], ["O", 0.8432, 0.679, 0.6648], ["O", 0.0038, 0.0647, 0.7681], ["Al", 0.6425, 0.9844, 0.6744], ["Al", 0.2653, 0.8365, 0.7735], ["Al", 0.9274, 0.0224, 0.849], ["Er", 0.0558, 0.4578, 0.8644], ["O", 0.6724, 0.1179, 0.8621], ["O", 0.4212, 0.0573, 0.9096], ["O", 0.4808, 0.145, 0.8251], ["Al", 0.521, 0.8531, 0.7799], ["O", 0.2318, 0.9308, 0.7997], ["O", 0.0235, 0.3247, 0.9077], ["Al", 0.3676, 0.3204, 0.9311], ["O", 0.9643, 0.4742, 0.9576], ["O", 0.8547, 0.6042, 0.7291], ["Al", 0.7039, 0.6997, 0.8641], ["O", 0.8386, 0.0697, 0.8226], ["O", 0.0667, 0.9172, 0.7067], ["O", 0.0825, 0.8662, 0.9084], ["Al", 0.1716, 0.6656, 0.6691], ["Al", 0.3691, 0.2263, 0.7337], ["O", 0.2323, 0.17, 0.9095], ["O", 0.1897, 0.8578, 0.9621], ["Al", 0.3279, 0.1495, 0.8362], ["Al", 0.3278, 0.3073, 0.6784], ["O", 0.7446, 0.8766, 0.8602], ["Al", 0.5356, 0.4026, 0.8732], ["O", 0.2177, 0.0686, 0.7509], ["O", 0.8816, 0.6868, 0.9578], ["O", 0.5331, 0.356, 0.9108], ["O", 0.5961, 0.9464, 0.7115], ["O", 0.6597, 0.33, 0.9605], ["Al", 0.7059, 0.1086, 0.943], ["O", 0.4963, 0.1902, 0.7532], ["O", 0.3427, 0.48, 0.8093], ["O", 0.4355, 0.9259, 0.7571], ["O", 0.1886, 0.8315, 0.6592], ["O", 0.6529, 0.3189, 0.66], ["Al", 0.4581, 0.6404, 0.6714], ["Al", 0.1331, 0.5844, 0.7336], ["Al", 0.8864, 0.256, 0.7315], ["O", 0.7822, 0.8397, 0.7114], ["Al", 0.3407, 0.5381, 0.9416], ["O", 0.7078, 0.9668, 0.7655], ["O", 0.5277, 0.0362, 0.6582], ["O", 0.3141, 0.6517, 0.6559], ["O", 0.5456, 0.9956, 0.9619], ["O", 0.2626, 0.0127, 0.8613], ["O", 0.777, 0.7009, 0.8984], ["O", 0.1972, 0.7205, 0.7061], ["O", 0.8703, 0.3532, 0.8396], ["Al", 0.5451, 0.2288, 0.7897], ["O", 0.655, 0.9686, 0.917], ["O", 0.1719, 0.4002, 0.9613], ["Al", 0.9328, 0.6587, 0.7632], ["O", 0.4458, 0.4709, 0.9581], ["O", 0.4212, 0.5903, 0.7065], ["O", 0.9085, 0.2583, 0.7708], ["O", 0.156, 0.3243, 0.8588], ["O", 0.7082, 0.2603, 0.7998], ["Al", 0.1254, 0.0151, 0.7868], ["Er", 0.8146, 0.4617, 0.695], ["Al", 0.3354, 0.4533, 0.8504], ["O", 0.0237, 0.9701, 0.8272], ["Al", 0.382, 0.3628, 0.792], ["O", 0.9582, 0.1511, 0.7143], ["O", 0.9512, 0.5555, 0.8947], ["O", 0.7832, 0.6731, 0.8317], ["Al", 0.9829, 0.1471, 0.6757], ["O", 0.9626, 0.9847, 0.6613], ["O", 0.9859, 0.4344, 0.7202], ["Al", 0.042, 0.842, 0.9474], ["O", 0.4903, 0.8845, 0.8708], ["O", 0.475, 0.3063, 0.7008], ["O", 0.8672, 0.1857, 0.9602], ["Er", 0.8274, 0.9024, 0.9185], ["O", 0.4411, 0.479, 0.6575], ["O", 0.9714, 0.81, 0.7831], ["Al", 0.3713, 0.7173, 0.8848], ["O", 0.147, 0.2834, 0.6602], ["Al", 0.2413, 0.553, 0.7945], ["Al", 0.9664, 0.7896, 0.8219], ["Er", 0.801, 0.5049, 0.9288], ["O", 0.3909, 0.037, 0.7044], ["O", 0.8165, 0.1213, 0.6607], ["O", 0.6672, 0.3992, 0.8516], ["Al", 0.0632, 0.7273, 0.8841], ["O", 0.6728, 0.2052, 0.917], ["O", 0.546, 0.9142, 0.8155], ["O", 0.9766, 0.0731, 0.8857], ["O", 0.0802, 0.4792, 0.8094], ["O", 0.2979, 0.4142, 0.9115], ["Al", 0.4898, 0.1806, 0.6762], ["O", 0.0064, 0.5257, 0.6602], ["O", 0.6032, 0.8123, 0.6591], ["Er", 0.3154, 0.8623, 0.8381], ["O", 0.1105, 0.6943, 0.7589], ["O", 0.9897, 0.9671, 0.956], ["O", 0.4446, 0.6933, 0.9161], ["Al", 0.2494, 0.0249, 0.8996], ["O", 0.3225, 0.7374, 0.7954], ["O", 0.5323, 0.5575, 0.8632], ["O", 0.3422, 0.1736, 0.6564], ["O", 0.674, 0.8308, 0.9593], ["O", 0.5303, 0.7196, 0.7574], ["O", 0.0584, 0.7378, 0.8451], ["Al", 0.5677, 0.0436, 0.8937], ["Al", 0.6854, 0.2506, 0.8397], ["Al", 0.4028, 0.5522, 0.7426], ["O", 0.3804, 0.1963, 0.9564], ["Al", 0.5265, 0.2115, 0.9344], ["Al", 0.8667, 0.0861, 0.7834], ["O", 0.2292, 0.7451, 0.8848]]}, "structure_after_r2scan": {"lattice_angstrom": [[9.567, 5.524, 0.0], [-9.567, 5.524, 0.0], [0.0, 0.0, 45.307]], "sites_fractional": [["Ga", 0.9926, 0.4977, 0.6201], ["Ga", 0.166, 0.8368, 0.6189], ["Ga", 0.9925, 0.9945, 0.6204], ["Ga", 0.1615, 0.328, 0.6203], ["Ga", 0.3271, 0.6632, 0.615], ["Ga", 0.3283, 0.1645, 0.6168], ["Ga", 0.4915, 0.4915, 0.618], ["Ga", 0.657, 0.827, 0.619], ["Ga", 0.4981, 0.0019, 0.6183], ["Ga", 0.6633, 0.3311, 0.6203], ["Ga", 0.8319, 0.6659, 0.6241], ["Ga", 0.8256, 0.1602, 0.6195], ["N", 0.1596, 0.6655, 0.6047], ["N", 0.3315, 0.9991, 0.6043], ["N", 0.1585, 0.1607, 0.6048], ["N", 0.325, 0.4938, 0.6038], ["N", 0.4947, 0.833, 0.604], ["N", 0.4982, 0.331, 0.6042], ["N", 0.6629, 0.6623, 0.607], ["N", 0.8257, 0.9934, 0.6053], ["N", 0.6663, 0.1675, 0.6044], ["N", 0.8283, 0.5005, 0.6065], ["N", 0.996, 0.8308, 0.6065], ["N", 0.9943, 0.33, 0.6068], ["Ga", 0.1649, 0.6665, 0.5617], ["Ga", 0.3333, 0.9997, 0.5615], ["Ga", 0.1651, 0.1658, 0.562], ["Ga", 0.332, 0.4982, 0.5613], ["Ga", 0.5002, 0.8343, 0.5613], ["Ga", 0.5007, 0.3333, 0.5616], ["Ga", 0.6672, 0.6662, 0.5629], ["Ga", 0.8326, 0.9993, 0.5622], ["Ga", 0.6673, 0.1675, 0.5618], ["Ga", 0.8323, 0.5006, 0.563], ["Ga", 0.9988, 0.8328, 0.5629], ["Ga", 0.9994, 0.3331, 0.5628], ["N", 0.0, 0.5, 0.5478], ["N", 0.1667, 0.8333, 0.5478], ["N", 0.0, 0.0, 0.5478], ["N", 0.1667, 0.3333, 0.5478], ["N", 0.3333, 0.6667, 0.5478], ["N", 0.3333, 0.1667, 0.5478], ["N", 0.5, 0.5, 0.5478], ["N", 0.6667, 0.8333, 0.5478], ["N", 0.5, 0.0, 0.5478], ["N", 0.6667, 0.3333, 0.5478], ["N", 0.8333, 0.6667, 0.5478], ["N", 0.8333, 0.1667, 0.5478], ["Ga", 0.0, 0.5, 0.5046], ["Ga", 0.1667, 0.8333, 0.5046], ["Ga", 0.0, 0.0, 0.5046], ["Ga", 0.1667, 0.3333, 0.5046], ["Ga", 0.3333, 0.6667, 0.5046], ["Ga", 0.3333, 0.1667, 0.5046], ["Ga", 0.5, 0.5, 0.5046], ["Ga", 0.6667, 0.8333, 0.5046], ["Ga", 0.5, 0.0, 0.5046], ["Ga", 0.6667, 0.3333, 0.5046], ["Ga", 0.8333, 0.6667, 0.5046], ["Ga", 0.8333, 0.1667, 0.5046], ["N", 0.1667, 0.6667, 0.4905], ["N", 0.3333, 1.0, 0.4905], ["N", 0.1667, 0.1667, 0.4905], ["N", 0.3333, 0.5, 0.4905], ["N", 0.5, 0.8333, 0.4905], ["N", 0.5, 0.3333, 0.4905], ["N", 0.6667, 0.6667, 0.4905], ["N", 0.8333, 1.0, 0.4905], ["N", 0.6667, 0.1667, 0.4905], ["N", 0.8333, 0.5, 0.4905], ["N", 0.0, 0.8333, 0.4905], ["N", 1.0, 0.3333, 0.4905], ["Ga", 0.1667, 0.6667, 0.4473], ["Ga", 0.3333, 1.0, 0.4473], ["Ga", 0.1667, 0.1667, 0.4473], ["Ga", 0.3333, 0.5, 0.4473], ["Ga", 0.5, 0.8333, 0.4473], ["Ga", 0.5, 0.3333, 0.4473], ["Ga", 0.6667, 0.6667, 0.4473], ["Ga", 0.8333, 1.0, 0.4473], ["Ga", 0.6667, 0.1667, 0.4473], ["Ga", 0.8333, 0.5, 0.4473], ["Ga", 0.0, 0.8333, 0.4473], ["Ga", 1.0, 0.3333, 0.4473], ["N", 0.0, 0.5, 0.4332], ["N", 0.1667, 0.8333, 0.4332], ["N", 0.0, 0.0, 0.4332], ["N", 0.1667, 0.3333, 0.4332], ["N", 0.3333, 0.6667, 0.4332], ["N", 0.3333, 0.1667, 0.4332], ["N", 0.5, 0.5, 0.4332], ["N", 0.6667, 0.8333, 0.4332], ["N", 0.5, 0.0, 0.4332], ["N", 0.6667, 0.3333, 0.4332], ["N", 0.8333, 0.6667, 0.4332], ["N", 0.8333, 0.1667, 0.4332], ["Ga", 0.0, 0.5, 0.39], ["Ga", 0.1667, 0.8333, 0.39], ["Ga", 0.0, 0.0, 0.39], ["Ga", 0.1667, 0.3333, 0.39], ["Ga", 0.3333, 0.6667, 0.39], ["Ga", 0.3333, 0.1667, 0.39], ["Ga", 0.5, 0.5, 0.39], ["Ga", 0.6667, 0.8333, 0.39], ["Ga", 0.5, 0.0, 0.39], ["Ga", 0.6667, 0.3333, 0.39], ["Ga", 0.8333, 0.6667, 0.39], ["Ga", 0.8333, 0.1667, 0.39], ["N", 0.1667, 0.6667, 0.3758], ["N", 0.3333, 1.0, 0.3758], ["N", 0.1667, 0.1667, 0.3758], ["N", 0.3333, 0.5, 0.3758], ["N", 0.5, 0.8333, 0.3758], ["N", 0.5, 0.3333, 0.3758], ["N", 0.6667, 0.6667, 0.3758], ["N", 0.8333, 1.0, 0.3758], ["N", 0.6667, 0.1667, 0.3758], ["N", 0.8333, 0.5, 0.3758], ["N", 0.0, 0.8333, 0.3758], ["N", 1.0, 0.3333, 0.3758], ["H", 0.3333, 1.0, 0.3533], ["H", 0.1667, 0.1667, 0.3533], ["H", 0.3333, 0.5, 0.3533], ["H", 0.5, 0.8333, 0.3533], ["H", 0.6667, 0.6667, 0.3533], ["H", 0.6667, 0.1667, 0.3533], ["H", 0.8333, 0.5, 0.3533], ["H", 0.0, 0.8333, 0.3533], ["H", 1.0, 0.3333, 0.3533], ["Ga", 0.9994, 0.5024, 0.9983], ["Ga", 0.1769, 0.8383, 0.0012], ["Ga", 0.0025, 0.9997, 0.9969], ["Ga", 0.1734, 0.3444, 0.0004], ["Ga", 0.3382, 0.6702, 0.0036], ["Ga", 0.3432, 0.1704, 0.9971], ["Ga", 0.498, 0.4973, 0.9984], ["Ga", 0.6726, 0.8324, 0.9999], ["Ga", 0.5083, 0.001, 0.0021], ["Ga", 0.6695, 0.337, 0.0005], ["Ga", 0.8423, 0.6708, 0.9989], ["Ga", 0.8423, 0.1708, 0.0025], ["N", 0.1671, 0.6658, 0.0142], ["N", 0.344, 0.0075, 0.0142], ["N", 0.1716, 0.1702, 0.0105], ["N", 0.339, 0.5029, 0.0158], ["N", 0.5085, 0.8362, 0.016], ["N", 0.5022, 0.3357, 0.0142], ["N", 0.67, 0.6634, 0.0124], ["N", 0.8393, 0.0012, 0.0136], ["N", 0.6743, 0.1714, 0.0145], ["N", 0.8363, 0.5034, 0.014], ["N", 0.0054, 0.838, 0.0142], ["N", 0.0048, 0.3389, 0.0148], ["Ga", 0.1656, 0.6659, 0.0572], ["Ga", 0.3349, 0.0018, 0.0572], ["Ga", 0.1673, 0.1666, 0.0556], ["Ga", 0.3345, 0.4999, 0.0579], ["Ga", 0.5016, 0.834, 0.0581], ["Ga", 0.4998, 0.3337, 0.0568], ["Ga", 0.6668, 0.6653, 0.0563], ["Ga", 0.8344, 0.9996, 0.057], ["Ga", 0.6676, 0.1677, 0.0575], ["Ga", 0.834, 0.5009, 0.0569], ["Ga", 0.0001, 0.8339, 0.0569], ["Ga", 0.0011, 0.335, 0.0575], ["N", 0.0, 0.5, 0.0714], ["N", 0.1667, 0.8333, 0.0714], ["N", 0.0, 0.0, 0.0714], ["N", 0.1667, 0.3333, 0.0714], ["N", 0.3333, 0.6667, 0.0714], ["N", 0.3333, 0.1667, 0.0714], ["N", 0.5, 0.5, 0.0714], ["N", 0.6667, 0.8333, 0.0714], ["N", 0.5, 0.0, 0.0714], ["N", 0.6667, 0.3333, 0.0714], ["N", 0.8333, 0.6667, 0.0714], ["N", 0.8333, 0.1667, 0.0714], ["Ga", 0.0, 0.5, 0.1146], ["Ga", 0.1667, 0.8333, 0.1146], ["Ga", 0.0, 0.0, 0.1146], ["Ga", 0.1667, 0.3333, 0.1146], ["Ga", 0.3333, 0.6667, 0.1146], ["Ga", 0.3333, 0.1667, 0.1146], ["Ga", 0.5, 0.5, 0.1146], ["Ga", 0.6667, 0.8333, 0.1146], ["Ga", 0.5, 0.0, 0.1146], ["Ga", 0.6667, 0.3333, 0.1146], ["Ga", 0.8333, 0.6667, 0.1146], ["Ga", 0.8333, 0.1667, 0.1146], ["N", 0.1667, 0.6667, 0.1288], ["N", 0.3333, 1.0, 0.1288], ["N", 0.1667, 0.1667, 0.1288], ["N", 0.3333, 0.5, 0.1288], ["N", 0.5, 0.8333, 0.1288], ["N", 0.5, 0.3333, 0.1288], ["N", 0.6667, 0.6667, 0.1288], ["N", 0.8333, 1.0, 0.1288], ["N", 0.6667, 0.1667, 0.1288], ["N", 0.8333, 0.5, 0.1288], ["N", 0.0, 0.8333, 0.1288], ["N", 1.0, 0.3333, 0.1288], ["Ga", 0.1667, 0.6667, 0.172], ["Ga", 0.3333, 1.0, 0.172], ["Ga", 0.1667, 0.1667, 0.172], ["Ga", 0.3333, 0.5, 0.172], ["Ga", 0.5, 0.8333, 0.172], ["Ga", 0.5, 0.3333, 0.172], ["Ga", 0.6667, 0.6667, 0.172], ["Ga", 0.8333, 1.0, 0.172], ["Ga", 0.6667, 0.1667, 0.172], ["Ga", 0.8333, 0.5, 0.172], ["Ga", 0.0, 0.8333, 0.172], ["Ga", 1.0, 0.3333, 0.172], ["N", 0.0, 0.5, 0.1861], ["N", 0.1667, 0.8333, 0.1861], ["N", 0.0, 0.0, 0.1861], ["N", 0.1667, 0.3333, 0.1861], ["N", 0.3333, 0.6667, 0.1861], ["N", 0.3333, 0.1667, 0.1861], ["N", 0.5, 0.5, 0.1861], ["N", 0.6667, 0.8333, 0.1861], ["N", 0.5, 0.0, 0.1861], ["N", 0.6667, 0.3333, 0.1861], ["N", 0.8333, 0.6667, 0.1861], ["N", 0.8333, 0.1667, 0.1861], ["Ga", 0.0, 0.5, 0.2293], ["Ga", 0.1667, 0.8333, 0.2293], ["Ga", 0.0, 0.0, 0.2293], ["Ga", 0.1667, 0.3333, 0.2293], ["Ga", 0.3333, 0.6667, 0.2293], ["Ga", 0.3333, 0.1667, 0.2293], ["Ga", 0.5, 0.5, 0.2293], ["Ga", 0.6667, 0.8333, 0.2293], ["Ga", 0.5, 0.0, 0.2293], ["Ga", 0.6667, 0.3333, 0.2293], ["Ga", 0.8333, 0.6667, 0.2293], ["Ga", 0.8333, 0.1667, 0.2293], ["N", 0.1667, 0.6667, 0.2434], ["N", 0.3333, 1.0, 0.2434], ["N", 0.1667, 0.1667, 0.2434], ["N", 0.3333, 0.5, 0.2434], ["N", 0.5, 0.8333, 0.2434], ["N", 0.5, 0.3333, 0.2434], ["N", 0.6667, 0.6667, 0.2434], ["N", 0.8333, 1.0, 0.2434], ["N", 0.6667, 0.1667, 0.2434], ["N", 0.8333, 0.5, 0.2434], ["N", 0.0, 0.8333, 0.2434], ["N", 1.0, 0.3333, 0.2434], ["H", 0.3333, 1.0, 0.2659], ["H", 0.1667, 0.1667, 0.2659], ["H", 0.3333, 0.5, 0.2659], ["H", 0.5, 0.8333, 0.2659], ["H", 0.6667, 0.6667, 0.2659], ["H", 0.6667, 0.1667, 0.2659], ["H", 0.8333, 0.5, 0.2659], ["H", 0.0, 0.8333, 0.2659], ["H", 1.0, 0.3333, 0.2659], ["O", 0.3907, 0.39, 0.7544], ["O", 0.7171, 0.2194, 0.7201], ["O", 0.5601, 0.4002, 0.7985], ["O", 0.3738, 0.6868, 0.9643], ["Al", 0.7227, 0.5026, 0.8176], ["Al", 0.9031, 0.3803, 0.801], ["Al", 0.5245, 0.8251, 0.9446], ["O", 0.2424, 0.5376, 0.7555], ["Al", 0.0086, 0.3515, 0.9444], ["Al", 0.2163, 0.8986, 0.6978], ["Al", 0.6704, 0.8602, 0.7335], ["O", 0.2721, 0.1894, 0.8033], ["Al", 0.9012, 0.8308, 0.6878], ["Al", 0.0836, 0.0819, 0.7312], ["Al", 0.5377, 0.0683, 0.7314], ["O", 0.3811, 0.3087, 0.8546], ["O", 0.3007, 0.5896, 0.8576], ["Al", 0.1303, 0.2473, 0.895], ["O", 0.8626, 0.5297, 0.7931], ["O", 0.2248, 0.22, 0.7103], ["Al", 0.6633, 0.9688, 0.8442], ["O", 0.846, 0.6801, 0.6649], ["O", 0.0079, 0.0669, 0.7686], ["Al", 0.643, 0.9839, 0.6748], ["Al", 0.2677, 0.8372, 0.7743], ["Al", 0.9307, 0.0244, 0.8494], ["Er", 0.0557, 0.4525, 0.8645], ["O", 0.6749, 0.1182, 0.8623], ["O", 0.4235, 0.0581, 0.9098], ["O", 0.4853, 0.1472, 0.8256], ["Al", 0.5232, 0.8533, 0.7802], ["O", 0.2352, 0.9324, 0.8005], ["O", 0.0255, 0.3256, 0.9076], ["Al", 0.3695, 0.3196, 0.931], ["O", 0.9621, 0.4719, 0.9577], ["O", 0.857, 0.601, 0.7296], ["Al", 0.7063, 0.7011, 0.8643], ["O", 0.842, 0.0713, 0.8229], ["O", 0.0678, 0.917, 0.7069], ["O", 0.0845, 0.865, 0.9082], ["Al", 0.1714, 0.665, 0.6698], ["Al", 0.3711, 0.2281, 0.7345], ["O", 0.2324, 0.1679, 0.91], ["O", 0.1884, 0.8578, 0.9621], ["Al", 0.3318, 0.1504, 0.8364], ["Al", 0.3316, 0.3103, 0.6793], ["O", 0.7471, 0.8781, 0.8606], ["Al", 0.5382, 0.4042, 0.8734], ["O", 0.2204, 0.0688, 0.751], ["O", 0.8828, 0.6829, 0.9579], ["O", 0.5348, 0.3563, 0.9109], ["O", 0.5993, 0.9487, 0.712], ["O", 0.6626, 0.3327, 0.9603], ["Al", 0.7081, 0.107, 0.9426], ["O", 0.4978, 0.1905, 0.7538], ["O", 0.3448, 0.4805, 0.81], ["O", 0.4374, 0.9257, 0.7576], ["O", 0.1894, 0.8311, 0.6597], ["O", 0.6557, 0.3207, 0.6607], ["Al", 0.4565, 0.6389, 0.6721], ["Al", 0.1354, 0.585, 0.7343], ["Al", 0.8886, 0.2567, 0.732], ["O", 0.7826, 0.8387, 0.7114], ["Al", 0.3418, 0.5373, 0.9414], ["O", 0.7117, 0.9672, 0.7659], ["O", 0.5291, 0.0364, 0.6584], ["O", 0.3135, 0.651, 0.6562], ["O", 0.5492, 0.9947, 0.9621], ["O", 0.2666, 0.0138, 0.8614], ["O", 0.7796, 0.7044, 0.8989], ["O", 0.1991, 0.7209, 0.7066], ["O", 0.872, 0.3539, 0.8404], ["Al", 0.5482, 0.2309, 0.7902], ["O", 0.6569, 0.967, 0.9167], ["O", 0.1719, 0.4017, 0.9614], ["Al", 0.9357, 0.6595, 0.7636], ["O", 0.4453, 0.4695, 0.9584], ["O", 0.411, 0.5798, 0.7065], ["O", 0.9107, 0.259, 0.7712], ["O", 0.1542, 0.3193, 0.8588], ["O", 0.7117, 0.2637, 0.8001], ["Al", 0.1289, 0.0159, 0.7871], ["Er", 0.8184, 0.4607, 0.6959], ["Al", 0.3344, 0.4508, 0.851], ["O", 0.0263, 0.9711, 0.8276], ["Al", 0.3857, 0.365, 0.7926], ["O", 0.9588, 0.1511, 0.7147], ["O", 0.9551, 0.5538, 0.8954], ["O", 0.786, 0.6747, 0.832], ["Al", 0.9838, 0.1474, 0.6762], ["O", 0.9638, 0.9852, 0.6615], ["O", 0.9887, 0.4349, 0.7204], ["Al", 0.0409, 0.8401, 0.9469], ["O", 0.4914, 0.884, 0.8706], ["O", 0.4768, 0.3071, 0.7015], ["O", 0.8688, 0.1852, 0.9602], ["Er", 0.827, 0.9019, 0.9183], ["O", 0.4436, 0.48, 0.6577], ["O", 0.9758, 0.8117, 0.7833], ["Al", 0.3722, 0.717, 0.8846], ["O", 0.1465, 0.2835, 0.6604], ["Al", 0.2436, 0.5543, 0.7956], ["Al", 0.9693, 0.7908, 0.8222], ["Er", 0.8063, 0.5046, 0.929], ["O", 0.3935, 0.0371, 0.7046], ["O", 0.8169, 0.1204, 0.6609], ["O", 0.6693, 0.4003, 0.8518], ["Al", 0.0653, 0.7253, 0.8841], ["O", 0.6756, 0.2048, 0.9171], ["O", 0.5492, 0.9149, 0.8156], ["O", 0.9761, 0.0709, 0.8866], ["O", 0.0823, 0.4785, 0.8104], ["O", 0.2987, 0.4124, 0.9116], ["Al", 0.4919, 0.1825, 0.6768], ["O", 0.0054, 0.5261, 0.6607], ["O", 0.6019, 0.8109, 0.6596], ["Er", 0.3156, 0.863, 0.8386], ["O", 0.1134, 0.6953, 0.7593], ["O", 0.9854, 0.9627, 0.9558], ["O", 0.4442, 0.6924, 0.9161], ["Al", 0.251, 0.0241, 0.8996], ["O", 0.3236, 0.7382, 0.7965], ["O", 0.5345, 0.5587, 0.8637], ["O", 0.3454, 0.1769, 0.6568], ["O", 0.6758, 0.8297, 0.9592], ["O", 0.5318, 0.7206, 0.7568], ["O", 0.0621, 0.7397, 0.8453], ["Al", 0.5685, 0.0426, 0.8935], ["Al", 0.6876, 0.251, 0.84], ["Al", 0.4027, 0.5514, 0.743], ["O", 0.3837, 0.1968, 0.9565], ["Al", 0.53, 0.2129, 0.9342], ["Al", 0.8704, 0.0874, 0.7839], ["O", 0.2333, 0.7491, 0.8846]]}, "definitions": "The barrier for holes is the channel's valence edge less the insulator's, and that for electrons is the insulator's conduction edge less the channel's. By our own rule, the glass's valence edge passes over one filled level for every 20 anions, which in oxides usually puts it 0.2 to 0.7 eV under the highest, and with nitrogen can put it further. Its conduction edge passes over up to as many empty levels that are spread over fewer than ten atoms.", "run_times": ["r²SCAN and HSE06 on the channel's crystal in our DFT code (4 atoms): 11 s on 16 vCPUs (Intel Xeon).", "melt, quench and vibrations of the glass with PET-MAD, 6 runs (120 atoms): 1,157 to 2,822 s each on 4 vCPUs (AMD EPYC, Intel Xeon).", "r²SCAN relaxation of the glass in our DFT code, 6 runs (120 atoms): 134 to 721 s each on 16 vCPUs (AMD EPYC, Intel Xeon).", "levels of the glass in our DFT code, once with HSE06 and twice with dielectric-dependent PBE0, 6 runs (120 atoms): 161 to 387 s each on 16 vCPUs (AMD EPYC, Intel Xeon).", "melt and quench of the insulator on the channel with PET-MAD, 10 runs (302 atoms): 884 to 2,356 s each on 16 vCPUs (AMD EPYC, Intel Xeon).", "r²SCAN relaxation of the stack in our DFT code, 10 runs (392 atoms): 350 to 906 s each on 16 vCPUs (Intel Xeon)."]}